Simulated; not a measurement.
{"formula": "CaRh2In5", "space_group": "Immm", "property": "orbital make-up of the electronic states", "method": {"name": "r²SCAN, with Löwdin's projections of the states", "program": "our DFT code", "known_error": "In our tests on 61 crystals, our DFT code and VASP agreed within 0.05 eV on a centre and 1 point on a share nine times in ten, but another choice of orbitals often changes a share by 10 to 60% of itself, and typically moves a centre by 0.1 eV, or by 0.3 for an early metal's d and 0.7 for a metal's p."}, "notes": ["Our DFT code projects the states on free atoms' orbitals, made orthogonal by Löwdin's method, and our own script averages over energy, so counts and shares are approximate.", "A shell's centre is the mean energy of the middle 80% of its filled states, over all its element's atoms, and its marks are the means around their 10% and 90% points. Its count includes its share of the bonds, so a formally empty shell has one too.", "Energies are from the Fermi level, and states are counted down to −12 eV, or −17 for In 5s and In 5p. A shell may have gaps between its marks, so its centre is a mean and needn't be a level. Weight in a distant band can pull a mark far out, and the centre too.", "Densities of states are of both spins, and are converged to about 5%, except beside narrow peaks and in dips. Those at the Fermi level are averaged over about 0.1 eV, so beside a steep edge they take in its tail.", "The rest of the states lies in shells that aren't named, such as most elements' outer s, or in no orbital, as between the atoms. Most metals' empty p shells aren't projected on, so their neighbours' counts and shares take in part of that weight.", "The empty d shell of Ca is projected on for the shares, and not for the counts.", "The d shell of Ca is wide enough to take in part of the neighbours' states, so its weight at the Fermi level can be too high.", "These states are calculated without spin–orbit coupling, which would split In 5p."], "structure": {"cell": {"a": 4.099, "b": 7.936, "c": 11.068}, "sites": [["Ca", "2a", 0, 0, 0], ["Rh", "4j", 0.5, 0, 0.2641], ["In", "2d", 0.5, 0, 0.5], ["In", "8l", 0, 0.2056, 0.3507]], "relaxed_in": "r²SCAN", "starting_structure": "a calculated one from the Alexandria database"}, "values": {"filled_shells": {"Rh 4d": {"electrons_per_atom": 8.5, "centre_eV": -2.2, "lower_mark_eV": -3.8, "upper_mark_eV": -1.0}, "In 5s": {"electrons_per_atom": 1.1, "centre_eV": -5.68, "lower_mark_eV": -8.7, "upper_mark_eV": -2.1}, "In 5p": {"electrons_per_atom": 2.1, "centre_eV": -3.17, "lower_mark_eV": -7.3, "upper_mark_eV": -0.5}}, "states_at_the_fermi_level_per_eV_per_atom": 0.4, "mean_states_per_eV_per_atom_in_ranges_from_the_fermi_level": {"−1.5 to 0 eV": 0.58, "−0.3 to 0 eV": 0.46, "0 to 0.3 eV": 0.38, "0 to 1.5 eV": 0.36}, "shares_at_the_fermi_level_percent": {"In 5p": 49, "Rh 4d": 31, "Ca 3d": 8, "In 5s": 7, "the rest": 6}, "states_at_the_fermi_level_per_eV_per_atom_of_its_element": {"Ca 3d": 0.25, "Rh 4d": 0.5, "In 5s": 0.042, "In 5p": 0.31}}, "ground_state": {"method": "r²SCAN", "program": "our DFT code", "energy_above_hull_meV_per_atom": 78, "magnetic_order": "none"}, "notes_on_the_results": {"notes": ["Within 1.5 eV of the Fermi level the density of states, per eV and atom and averaged over about 0.1 eV, is highest (0.74) at −1.20 eV. Within 1.5 eV of the Fermi level it is lowest (0.32) at +0.55 eV."]}, "run_times": {"this_property": ["Our DFT code, r²SCAN single point with density of states, 2 runs (8 atoms, 10×10×10 k-mesh, 18×18×18 k-mesh for the density of states): 79 to 82 s each on 16 vCPUs (Intel Xeon).", "Of these, the runs added for the analysis of the shells (methods run: r²SCAN) used 22 vCPU-minutes.", "Of these, the runs added for the analysis of the Fermi level (methods run: r²SCAN) used 21 vCPU-minutes.", "A calculation may also rest on runs that weren't added for it."]}}